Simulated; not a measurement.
{"formula": "FeRhPdCu", "space_group": "F-43m", "property": "optical response and colour of a metal", "method": {"name": "r²SCAN", "program": "dft", "known_error": "In our tests on 21 metals, its reflectance near 633 nm missed the measured one by 4 percentage points in the median, but by 19 to 28 in copper, TiN and AuAl₂, and in an earlier test by 38 in VN."}, "notes": ["The spectrum is that of independent particles, without local fields or spin–orbit coupling. The free electrons' damping isn't calculated, but taken as 0.1 eV. The transitions between bands are smeared by 0.1 eV, and their lifetimes, which would smooth peaks and dips, are left out.", "A reflectance is a flat surface's at normal incidence, and the colour is that of its mirror reflection in daylight. They and ε are means over polarisations. The film is free-standing and has that mean ε, and the sunlight is AM1.5G. The sphere is far smaller than the wavelength, and a value for a range is a mean over photon energy.", "r²SCAN puts the filled d bands of Cu too high, so any transitions from them begin too low, in a true metal by some tenths of an eV. These are the figures of the magnetic order that is given, and can change much with that order. The plasma energy and colour can be far off if the moments are false.", "The lowest plasmon is taken as the first energy at which ε₁ rises through zero with an ε₂ under 2, or under 5 if that zero is sharp. The strongest peak of energy loss can lie far higher.", "The remaining notes are on the crystal's structure and ground state.", "r²SCAN puts the magnetic metals Cr, Fe and Co too low in energy beside many of their compounds, so one that has been made can seem unstable, most of all where that element is among its competing phases.", "r²SCAN can give a metal moments that are too large, or that the real one lacks, and can choose the wrong order."], "caution": "The crystal's structure or ground state is in some doubt; see the notes after the results.", "values": {"unscreened_plasma_energy_of_free_electrons_eV": 4.97, "lowest_plasmon_eV": 7.94, "interband_onset_eV": null, "reflectance_percent": {"450 nm": 63, "550 nm": 67, "633 nm": 65, "650 nm": 64}, "permittivity_at_633_nm": {"ε1": -2.0, "ε2": 40}, "interband_ε2": {"0.5 eV": 32, "0.75 eV": 33, "1 eV": 38, "1.25 eV": 39, "1.5 eV": 34, "2 eV": 39, "3 eV": 16, "5 eV": 6.3}, "plasmonic_quality_−ε1/ε2_at_633_nm": 0.05, "colour_CIELAB": {"L*": 85, "a*": -1, "b*": 2, "C*": 3}, "sunlight_absorbed_by_an_opaque_piece_percent": 36, "daylight_through_a_10_nm_film_percent": 13, "absorption_of_a_small_sphere_in_water_um2_per_um3": {"400 to 700 nm": 11, "700 to 1350 nm": 3.7}, "mean_interband_ε2_from_800_to_2500_nm": 36}, "structure": {"cell": {"a": 5.959}, "sites": [["Fe", "4a", 0, 0, 0], ["Rh", "4c", 0.25, 0.25, 0.25], ["Pd", "4d", 0.75, 0.75, 0.75], ["Cu", "4b", 0.5, 0.5, 0.5]], "relaxed_in": "r²SCAN", "starting_structure": "a calculated one from the Alexandria database"}, "ground_state": {"method": "r²SCAN", "program": "dft", "energy_above_hull_meV_per_atom": 49, "magnetic_order": "ferromagnetic"}, "notes_on_the_results": {"notes": ["The mean ε₁ first rises through zero at 0.79 eV, but with an ε₂ of 39 that is too damped to count as a plasmon. The lowest zero that is sharp, or has little loss, is the plasmon at 7.94 eV.", "Up to 8 eV, the mean ε₂ of the transitions between bands has local peaks of 42 at 1.1 eV and 39 at 1.9 eV. It is already over 1 at 0.3 eV, the lowest energy that is looked at, so no onset is given. A clear window, in which it stays under 1 just above the plasmon, is looked for only where the plasmon lies under 5 eV.", "The absorption of a small sphere of it in water has no strong, clear peak between 0.5 and 5 eV, but rises to 83 μm² per μm³ by 5 eV. The sphere's plasmon needs ε₁ near −3.5 and a small ε₂.", "The remaining notes are on the crystal's structure and ground state.", "The ground state leaves out spin–orbit coupling, which is strong on Rh, and can change or remove the moments, and with them the order and any gap."]}, "run_times": {"this_property": ["r²SCAN single point with independent-particle optics (4 atoms, 16×16×16 k-mesh, 71 bands, k·p interpolation between the k-points, spin-polarised): 1.9 min on 4 vCPUs (AMD EPYC)."]}}